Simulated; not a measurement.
{"formula": "CsHgNiF6", "space_group": "Imma", "property": "refractive index and optical absorption", "method": {"name": "r²SCAN+U by independent particles, moved to HSE06's gap, without excitons, local fields, phonons or spin–orbit coupling", "program": "dft", "known_error": "We have no test on magnets, and in our tests on 54 other crystals with direct gaps over 1.2 eV, it missed the refractive index measured below the gap by 3% on average."}, "notes": ["The onsets share the error of HSE06's gap. In our tests on 44 magnetic insulators of 3d metals, HSE06 missed the measured gap, mostly an edge of absorption, by 0.7 eV on average, and was usually too wide.", "The remaining notes are on the crystal's structure and ground state.", "In our tests on five chlorides and bromides, the gap in r²SCAN with a U was up to 1.5 eV too narrow. We have tested no fluoride, whose gap may be several eV too narrow.", "r²SCAN+U can choose the wrong magnetic order, or give one to a crystal that really has none."], "caution": "Some of these results are doubtful; see the notes after them.", "structure": {"cell": {"a": 7.534, "b": 7.707, "c": 9.976}, "sites": [["Cs", "4e", 0, 0.25, 0.653], ["Hg", "4c", 0.25, 0.25, 0.25], ["Ni", "4a", 0, 0, 0], ["F", "4e", 0, 0.25, 0.0476], ["F", "4e", 0, 0.25, 0.3571], ["F", "16j", 0.1707, 0.0214, 0.8726]], "relaxed_in": "r²SCAN+U (U = 2.4 eV on Ni)", "starting_structure": "a calculated one from the Alexandria database"}, "values": {"refractive_index_at_long_wavelengths": 1.65, "electronic_permittivity": 2.72, "refractive_index_at_589_nm": 1.68, "refractive_index_at_589_nm_by_polarisation": {"along a": 1.72, "along b": 1.61, "along c": 1.7}, "birefringence_at_long_wavelengths": 0.101, "birefringence_at_589_nm": 0.115, "abbe_number": 28, "onset_of_direct_absorption_at_1_per_μm_eV": 3.51, "onset_above_band_gap_eV": 0.19, "onset_of_direct_absorption_at_10_per_μm_eV": 4.81, "direct_absorption_at_589_nm_per_μm": 0, "efficiency_of_an_ideal_solar_cell_0.5_μm_thick_by_direct_absorption_percent": 1.1}, "ground_state": {"method": "r²SCAN+U", "program": "dft", "energy_above_hull_meV_per_atom": 14, "magnetic_order": "antiferromagnetic"}, "notes_on_the_results": {"notes": ["Every transition is moved up by 1.80 eV, which makes the least direct gap 3.33 eV, as in HSE06. That is also its band gap, to within 0.02 eV.", "The transition across r²SCAN+U's least direct gap is forbidden or nearly so: its Kane energy 2|p|²/m is under 0.01 eV. The first transition at that point whose mean Kane energy is 1 eV or more lies 2.83 eV higher.", "Some polarisation reaches 1 per μm at 3.48 eV, and at 3.60 eV all of them do, a spread of 0.11 eV. By axis, it is first reached at 3.50 eV along a, 3.60 eV along b and 3.48 eV along c.", "Up to 10 eV, the mean ε₂, smoothed by 0.1 eV, has 5 peaks, of which the lowest in energy and the most prominent are 0.26 at 3.7 eV, 0.92 at 5.1 eV, 2.7 at 6.5 eV and 2.1 at 8.0 eV.", "The shift exceeds the gap that it corrects, so the strength of the absorption near the edge is uncertain. Where that absorption is strong, the index is uncertain too, even at long wavelengths. In a magnet one shift for all transitions is crude, and those within an ion's own shell, which colour many such crystals, are missing. If p, d or f levels of Hg form a band edge, spin–orbit coupling mixes them, which can brighten a weak or forbidden transition, though not one that parity forbids, and can shrink the spread between polarisations."]}, "run_times": {"this_property": ["HSE06 single point with band energies (36 atoms, 3×3×3 k-mesh, bands at 8 k-points, spin-polarised): 1.8 min on 32 vCPUs (Intel Xeon).", "r²SCAN+U single point with independent-particle optics (36 atoms, 72 k-points, 36-point k-mesh for the optics, 316 bands, k·p interpolation between the k-points, spin-polarised): 2.0 min on 16 vCPUs (Intel Xeon).", "r²SCAN+U single point with independent-particle optics (36 atoms, 72 k-points, 1 k-point for the optics, 73 empty bands, spin-polarised): 2.9 min on 16 vCPUs (Intel Xeon).", "Together these used 2.2 vCPU-hours."]}}